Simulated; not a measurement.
{"formula": "Ca4Ni3Cu", "space_group": "Pmm2", "property": "electric field gradients and quadrupole couplings", "method": {"name": "r²SCAN", "program": "our DFT code", "known_error": "In our tests on 74 crystals, 83 quadrupole couplings of various elements lay typically 10% from the measured ones, and within 25% four times in five, though small ones can be far off."}, "notes": ["The gradients are for atoms at rest. Vzz is the tensor's principal value of largest size. A coupling is the size of eQVzz/h, for the isotope's tabulated quadrupole moment Q (Stone, IAEA, INDC(NDS)-0833, 2021). A site's number counts its element's sites in the structure's order."], "caution": "Some of these results are doubtful; see the notes after them.", "structure": {"cell": {"a": 4.062, "b": 4.207, "c": 10.39}, "sites": [["Ca", "1a", 0, 0, 0], ["Ca", "1b", 0, 0.5, 0.4993], ["Ca", "1c", 0.5, 0, 0.7097], ["Ca", "1d", 0.5, 0.5, 0.2195], ["Ni", "1a", 0, 0, 0.3112], ["Ni", "1b", 0, 0.5, 0.8025], ["Ni", "1c", 0.5, 0, 0.4037], ["Cu", "1d", 0.5, 0.5, 0.9128]], "relaxed_in": "r²SCAN", "starting_structure": "a calculated one from the Alexandria database"}, "values": {"sites": {"Ca1": {"Vzz_1e21_V_per_m2": -1.14, "asymmetry": 0.94, "isotope": "43Ca", "quadrupole_coupling_size_MHz": 1.13, "highest_NQR_line_MHz": 0.218}, "Ca2": {"Vzz_1e21_V_per_m2": -1.77, "asymmetry": 0.89, "isotope": "43Ca", "quadrupole_coupling_size_MHz": 1.75, "highest_NQR_line_MHz": 0.343}, "Ca3": {"Vzz_1e21_V_per_m2": -1.14, "asymmetry": 0.46, "isotope": "43Ca", "quadrupole_coupling_size_MHz": 1.12, "highest_NQR_line_MHz": 0.235}, "Ca4": {"Vzz_1e21_V_per_m2": -2.08, "asymmetry": 0.49, "isotope": "43Ca", "quadrupole_coupling_size_MHz": 2.05, "highest_NQR_line_MHz": 0.429}, "Ni1": {"Vzz_1e21_V_per_m2": 3.32, "asymmetry": 0.27, "isotope": "61Ni", "quadrupole_coupling_size_MHz": 13.0, "highest_NQR_line_MHz": 6.57}, "Ni2": {"Vzz_1e21_V_per_m2": 1.62, "asymmetry": 0.14, "isotope": "61Ni", "quadrupole_coupling_size_MHz": 6.35, "highest_NQR_line_MHz": 3.18}, "Ni3": {"Vzz_1e21_V_per_m2": 2.95, "asymmetry": 0.25, "isotope": "61Ni", "quadrupole_coupling_size_MHz": 11.6, "highest_NQR_line_MHz": 5.84}, "Cu": {"Vzz_1e21_V_per_m2": 2.8, "asymmetry": 0.9, "Vzz_axis": "along b", "isotope": "63Cu", "quadrupole_coupling_size_MHz": 14.9, "highest_NQR_line_MHz": 8.37}}}, "ground_state": {"method": "r²SCAN", "program": "our DFT code", "energy_above_hull_meV_per_atom": 41, "magnetic_order": "none"}, "notes_on_the_results": {"notes": ["By Löwdin's projections, Cu's d orbitals hold 9.76 electrons, and dxy + dx²−y² − (dxz + dyz)/2 − dz² is −0.02, with z along the axis of Vzz. These counts move charge from anions to cations, so they compare only between sites with like neighbours, and to about 0.03 electron. A positive imbalance makes Vzz more positive, but uneven p orbitals, which aren't counted, often outweigh it.", "The gradient at Ni1, Ni2 and Ni3 is less sure than the known error says. In our repeats of gradients over 0.3 × 10²¹ V/m² that passed our other checks, our DFT code's and VASP's sizes differed by over a quarter at 17 of 48 sites of Ni and 12 of 44 of Ir, against 4% of all others.", "At Ca1, Ca2, Ca3, Ca4, Ni1, Ni2 and Ni3, a coarser mesh of k-points may change the gradient by up to a quarter, or by 0.04 × 10²¹ V/m² where it is small.", "Where the asymmetry is near 1, Vzz's sign and axis say little."]}, "run_times": {"this_property": ["Our DFT code, r²SCAN single point with electric field gradients, 2 runs (8 atoms): 28 s (1,080 k-points) and 51 s (2,250 k-points) on 16 vCPUs (AMD EPYC).", "Our DFT code, r²SCAN single point (8 atoms, 486 k-points): 68 s on 4 vCPUs (AMD EPYC).", "Together these used 26 vCPU-minutes."]}}